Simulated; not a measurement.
{"formula": "Ag2Ga2SeS3", "space_group": "C2", "property": "point defect", "of": {"defect": "S vacancy", "site": ["S", "4c", 0.249, 0.2322, 0.2919]}, "method": {"name": "HSE06 supercell at one k-point, with the atoms held where r²SCAN left them after a search in PBEsol, and corrected for its size", "program": "VASP 6.6.1, with our DFT code for the band gap and the permittivities, and pydefect 0.10.1 for the correction", "known_error": "Seven anion vacancies' levels were 0.5 eV from measured ones on average."}, "notes": ["VASP then ran HSE06 on six of the defect's structures and on the perfect cell, with the atoms held. Those are the states that were stable in r²SCAN or might become so, and the hybrid hasn't tested any other charge. The valence-band top is the perfect cell's highest level, moved by r²SCAN's step from its k-point to the true top, and the gap of 2.0 eV is HSE06's by our DFT code.", "Only the nearest neighbours are listed, so longer bonds may be left out.", "The remaining notes are on the crystal's structure and ground state.", "r²SCAN puts Cu's and Ag's filled d levels too high, so such a compound's gap is typically 0.6 to 1.1 eV too narrow, and can close."], "values": {"host_band_gap_eV": 2.03, "stable_charges": [2, 0, -1], "transition_levels": [{"charges": "+2/0", "above_valence_band_eV": 0.81, "below_conduction_band_eV": 1.22}, {"charges": "0/-1", "above_valence_band_eV": 1.71, "below_conduction_band_eV": 0.32}]}, "structure": {"cell": {"a": 11.988, "b": 5.763, "c": 5.877, "beta": 118.54}, "sites": [["Ag", "4c", 0.135, 0, 0.871], ["Ga", "4c", 0.126, 0.4825, 0.3803], ["Se", "2a", 0, 0.7101, 0], ["S", "2b", 0, 0.2732, 0.5], ["S", "4c", 0.249, 0.2322, 0.2919]], "relaxed_in": "r²SCAN", "starting_structure": "a calculated one from the Materials Project"}, "ground_state": {"method": "r²SCAN", "program": "our DFT code", "energy_above_hull_meV_per_atom": 3, "magnetic_order": "none"}, "notes_on_the_results": {"notes": ["Charges from +2 to −2 were calculated, in a supercell of 48 atoms whose images lie 10.6 Å apart. There, at one mean-value k-point, away from Γ, VASP relaxed 14 defect structures with PBEsol, and then, with r²SCAN, the best at each charge that the defect held. A relaxation stops, often at its first step in the second functional, once it is predicted to gain under 4 meV more in the first or 8 meV in the second, and that gain is counted. One that runs out of steps may have up to 50 meV left. The size correction (after Kumagai and Oba) uses a static permittivity of 9.4 to 9.6 by axis. Of two sites it is on the one that is lowest at a charge of +2, by 0.05 eV in PBEsol. Its other charges were started only there, and on another site its levels may differ.", "As the Fermi level rises through the gap, the defect's charge goes from +2 to 0, then −1. (+2/0) lies 0.81 eV above the valence-band top and 1.22 eV below the conduction-band bottom. It takes more than one electron at once (negative U), and there the charge +1 lies 0.68 eV higher. (0/−1) lies 1.71 eV above the valence-band top and 0.32 eV below the conduction-band bottom.", "Counting from the valence-band top, the study from r²SCAN's energies, in the same gap, has (+2/0) at 0.62 eV; (0/−1) at 1.64 eV.", "At a charge of +2, its 2 nearest Ga (at first 2.29 Å away) move about 0.85 Å outwards, and its 2 nearest Ag (at first 2.55 Å away) move about 0.65 Å outwards. At a charge of 0, one Ag atom nearby moves 1.2 Å towards the site, and then has 1 Ag at 2.68 Å, 1 Se at 2.70 Å, 2 Ga at 2.83 to 2.87 Å and 1 S at 2.83 Å, while one other Ag atom moves 1.1 Å towards the site. At a charge of −1, with one unpaired electron and 50% of the atoms' spin on two Ga and one Se, one Ag atom nearby moves 1.3 Å towards the site, and then has 1 Ag at 2.69 Å, 1 Se at 2.71 Å, 2 Ga at 2.72 to 2.83 Å and 1 S at 2.86 Å, while one other Ag atom moves 1.2 Å towards the site."]}, "run_times": {"this_property": ["Our DFT code, r²SCAN single point (8 atoms, 60 k-points): 12 s on 4 vCPUs (AMD EPYC).", "Our DFT code, HSE06 single point with band energies (8 atoms, 100 k-points, bands at 3 k-points): 99 s on 16 vCPUs (AMD EPYC).", "Our DFT code, r²SCAN single point with band energies (8 atoms, 5×5×5 k-mesh, bands at 4 k-points): 16 s on 4 vCPUs (AMD EPYC).", "Our DFT code, r²SCAN DFPT Γ-point phonons, permittivity and Born charges with their ground state (8 atoms, 128 k-points, 726-point k-mesh for the density and further k-points of its own for the field's response): 2.3 min on 16 vCPUs (AMD EPYC).", "pydefect, finite-size charge corrections, 23 runs: 2 to 4 s each on 4 vCPUs, summing to 65 s.", "Its runs, timed or not, include those on the perfect crystal, and the semilocal search for the defect's structures."]}}